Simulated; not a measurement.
{"formula": "Mg6Ga2Al", "space_group": "C2/m", "property": "orbital make-up of the electronic states", "method": {"name": "r²SCAN, with Löwdin's projections of the states", "program": "our DFT code", "known_error": "In our tests on 61 crystals, our DFT code and VASP agreed within 0.05 eV on a centre and 1 point on a share nine times in ten, but another choice of orbitals often changes a share by 10 to 60% of itself, and typically moves a centre by 0.1 eV, or by 0.3 for an early metal's d and 0.7 for a metal's p."}, "notes": ["Our DFT code projects the states on free atoms' orbitals, made orthogonal by Löwdin's method, and our own script averages over energy, so counts and shares are approximate.", "A shell's centre is the mean energy of the middle 80% of its filled states, over all its element's atoms, and its marks are the means around their 10% and 90% points. Its count includes its share of the bonds, so a formally empty shell has one too.", "Energies are from the Fermi level, and states are counted down to −17 eV. A shell may have gaps between its marks, so its centre is a mean and needn't be a level. Weight in a distant band can pull a mark far out, and the centre too.", "Densities of states are of both spins, and are converged to about 5%, except beside narrow peaks and in dips. Those at the Fermi level are averaged over about 0.1 eV, so beside a steep edge they take in its tail."], "caution": "Some of these results are doubtful; see the notes after them.", "structure": {"cell": {"a": 9.648, "b": 4.285, "c": 9.069, "beta": 107.96}, "sites": [["Mg", "4i", -0.0036, 0, 0.3215], ["Mg", "4i", 0.332, 0, 0.1034], ["Mg", "4i", 0.3312, 0, 0.4445], ["Ga", "4i", 0.3357, 0, 0.7786], ["Al", "2a", 0, 0, 0]], "relaxed_in": "r²SCAN", "starting_structure": "a calculated one from the Alexandria database"}, "values": {"filled_shells": {"Ga 4s": {"electrons_per_atom": 1.6, "centre_eV": -6.09, "lower_mark_eV": -8.5, "upper_mark_eV": -1.9}, "Ga 4p": {"electrons_per_atom": 3.2, "centre_eV": -2.85, "lower_mark_eV": -5.7, "upper_mark_eV": -0.6}, "Al 3p": {"electrons_per_atom": 2.7, "centre_eV": -3.2, "lower_mark_eV": -7.4, "upper_mark_eV": -0.7}}, "states_at_the_fermi_level_per_eV_per_atom": 0.36, "mean_states_per_eV_per_atom_in_ranges_from_the_fermi_level": {"−1.5 to 0 eV": 0.36, "−0.3 to 0 eV": 0.38, "0 to 0.3 eV": 0.36, "0 to 1.5 eV": 0.38}, "shares_at_the_fermi_level_percent": {"Ga 4p": 29, "Al 3p": 11, "Ga 4s": 5, "the rest": 55}, "states_at_the_fermi_level_per_eV_per_atom_of_its_element": {"Ga 4s": 0.086, "Ga 4p": 0.46, "Al 3p": 0.35}}, "ground_state": {"method": "r²SCAN", "program": "our DFT code", "energy_above_hull_meV_per_atom": 77, "magnetic_order": "none"}, "notes_on_the_results": {"notes": ["Within 1.5 eV of the Fermi level the density of states, per eV and atom and averaged over about 0.1 eV, is highest (0.42) at +0.50 eV. Within 1.5 eV of the Fermi level it is lowest (0.33) at −0.35 eV.", "The rest of the states lies in shells that aren't named, such as most elements' outer s, or in no orbital, as between the atoms. At the Fermi level it is so large that the named shells are a poor description. Most metals' empty p shells aren't projected on, so their neighbours' counts and shares take in part of that weight."]}, "run_times": {"this_property": ["Our DFT code, r²SCAN single point with density of states (9 atoms, 324 k-points, 2,312-point k-mesh for the density of states): 27 s on 16 vCPUs (AMD EPYC)."]}}